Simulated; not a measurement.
{"formula": "ErNiC2", "space_group": "Amm2", "property": "Bader charges", "method": {"name": "r²SCAN, with Bader's analysis of the density", "program": "our DFT code", "known_error": "In our tests on ten compounds of lanthanides with 4f in the core, our DFT code's charge on the lanthanide was 0.03 to 0.08 e higher than VASP's, and no other element's differed by more."}, "notes": ["A Bader charge is not an oxidation state: in a salt it's usually smaller, and in an alloy it also counts how the atoms share the space.", "Our own script averages the atoms' charges, and gives any maximum of the density on a bond between two like atoms of a non-metal or metalloid to those atoms.", "Electrons between the atoms, as in an electride, count as an atom's unless the density has a maximum there.", "The remaining notes are on the crystal's structure and ground state.", "Er is calculated as trivalent, with its 4f electrons held in the core, so their moment and levels are left out. Its PAW file is pslibrary's, regenerated with an added f projector that was set by agreement with VASP."], "structure": {"cell": {"a": 3.528, "b": 4.468, "c": 5.947}, "sites": [["Er", "2a", 0, 0, 0], ["Ni", "2b", 0.5, 0, 0.3907], ["C", "4e", 0.5, 0.1532, 0.7002]], "relaxed_in": "r²SCAN", "starting_structure": "a calculated one from the Materials Project"}, "values": {"mean_charges_e": {"Er": 1.81, "Ni": 0.12, "C": -0.96}, "mean_basin_volumes_Å3": {"Er": 13.7, "Ni": 12.1, "C": 10.6}}, "ground_state": {"method": "r²SCAN", "program": "our DFT code", "energy_above_hull_meV_per_atom": 0, "magnetic_order_without_4f_moments": "none"}, "run_times": {"this_property": ["Our DFT code, r²SCAN single point with Bader charges (4 atoms, 4,500 k-points): 31 s on 4 vCPUs (AMD EPYC)."]}}